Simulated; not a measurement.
{"formula": "MnRhO4", "space_group": "I4_1md", "property": "Bader charges", "method": {"name": "r²SCAN+U (U = 1.7 eV on Mn), with Bader's analysis of the density", "program": "our DFT code", "known_error": "In our tests on over 100 crystals, our DFT code's and VASP's mean charges of an element differed by 0.01 e in the median, and by about 0.3 e at most, in perchlorates, where our DFT code's match a calculation with all the electrons."}, "notes": ["Sites are numbered by element in the order of the structure's list, and are given only where an element's atoms differ by 0.05 e or more.", "A Bader charge is not an oxidation state: in a salt it's usually smaller, and in an alloy it also counts how the atoms share the space.", "Our own script averages the atoms' charges, and gives any maximum of the density on a bond between two like atoms of a non-metal or metalloid to those atoms.", "Electrons between the atoms, as in an electride, count as an atom's unless the density has a maximum there.", "The remaining notes are on the crystal's structure and ground state.", "r²SCAN+U can choose the wrong magnetic order, or give one to a crystal that really has none."], "caution": "The crystal's structure or ground state is in some doubt; see the notes after the results.", "values": {"mean_charges_e": {"Mn": 2.05, "Rh": 1.73, "O": -0.94}, "charges_of_unlike_sites_e": {"O1": -0.99, "O2": -0.9}, "mean_basin_volumes_Å3": {"Mn": 6.7, "Rh": 10.5, "O": 10.5}}, "structure": {"cell": {"a": 6.297, "c": 5.968}, "sites": [["Mn", "4a", 0, 0, 0], ["Rh", "4a", 0, 0, 0.5006], ["O", "8b", 0, 0.196, 0.2401], ["O", "8b", 0, 0.1943, 0.7579]], "relaxed_in": "r²SCAN+U (U = 1.7 eV on Mn)", "starting_structure": "a calculated one from the Alexandria database"}, "ground_state": {"method": "r²SCAN+U", "program": "our DFT code", "energy_above_hull_meV_per_atom": 22, "magnetic_order": "ferrimagnetic"}, "notes_on_the_results": {"notes": ["The remaining notes are on the crystal's structure and ground state.", "The crystal comes out as a metal with its U, which suits insulators: a U favours moments, and an order of charges or orbitals that would open a gap can be missed.", "The ground state leaves out spin–orbit coupling, which is strong on Rh, and can change or remove the moments, and with them the order and any gap."]}, "run_times": {"this_property": ["Our DFT code, r²SCAN+U single point with Bader charges (12 atoms, 9×9×9 k-mesh, spin-polarised): 28 s on 16 vCPUs (AMD EPYC)."]}}